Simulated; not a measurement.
{"formula": "Cu3NpBr8", "space_group": "R-3m", "property": "band gap", "method": {"name": "HSE06, without phonons or spin–orbit coupling", "program": "dft"}, "notes": ["HSE06 exaggerates a metal's splitting of the spins, and can make a half-metal of one that really has no such gap, or no moments.", "The calculation keeps the crystal's symmetry, so it could miss a gap that needs orbitals or charges to order, or atoms to pair.", "The remaining notes are on the crystal's structure and ground state.", "r²SCAN binds monovalent Cu in halides too weakly against divalent Cu and the metal, by 0.3 to 0.5 eV for each Cu atom in our tests against measurement. So it makes the real CuCl, CuBr and CuI unstable, and halides with less Cu too stable.", "A partly filled 5f shell has several states in r²SCAN, and a calculation can end in one that is up to 0.1 eV per atom above the lowest, with another gap and another ranking of the magnetic orders.", "The ground state's moments on neptunium are the spins alone, without the orbital moments that spin–orbit coupling brings. The real moments on neptunium, and their order, may be quite different, or they may vanish.", "r²SCAN puts the filled 5f levels of neptunium too high and the empty ones too low, which can close a gap, and then makes its magnetic order unreliable.", "Without a U, r²SCAN+rVV10 can turn an insulating oxide or halide with moments into a metal.", "r²SCAN+rVV10 can give a metal moments that are too large, or that the real one lacks, and can choose the wrong order."], "caution": "Some of these results are doubtful; see the notes after them.", "values": {"band_gap_eV": 0.0, "gap_of_one_spin_eV": 3.06}, "structure": {"cell": {"a": 7.557, "c": 19.089}, "sites": [["Cu", "9d", 0.5, 0, 0.5], ["Np", "3b", 0, 0, 0.5], ["Br", "6c", 0, 0, 0.2316], ["Br", "18h", 0.1643, 0.8357, 0.0797]], "relaxed_in": "r²SCAN+rVV10", "starting_structure": "a calculated one from the Alexandria database"}, "ground_state": {"method": "r²SCAN+rVV10", "program": "dft", "energy_above_hull_meV_per_atom": 52, "band_gap_eV": 0.0, "band_gap_with_spin_orbit_eV": 0.0, "magnetic_order": "ferromagnetic", "kind_of_order_is_decided_in_this_method": false}, "notes_on_the_results": {"notes": ["It is a half-metal in HSE06: the minority spin has a gap of 3.06 eV, with the Fermi level about 0.7 eV above the gap's lower edge.", "HSE06's state is the lower of two that were found with the d or f orbitals filled differently, by 11 meV per atom.", "In r²SCAN+rVV10 it is a half-metal too.", "The remaining notes are on the crystal's structure and ground state.", "The crystal's relaxation moved far from the starting structure.", "The crystal's relaxation began in space group C2/m with 12 atoms in the primitive cell, and ended within 0.03 Å of the higher symmetry of space group R-3m.", "The magnetic order is undecided, since the runs disagree on how the lowest states rank.", "Relaxing the crystal in its magnetic order failed or led to another order, so its structure is not its own minimum."], "on_the_method": {"known_error": "In our tests HSE06 and r²SCAN disagreed on which magnets are half-metals, as on Co₂MnSi and Co₂FeSi, and we have no test of one spin's gap against measurement."}}, "run_times": {"this_property": ["HSE06 single point with band energies (12 atoms, 48 k-points, bands at 10 k-points, spin-polarised): 23 min on 16 vCPUs (Intel Xeon).", "HSE06 single point with band energies (12 atoms, 48 k-points, bands at 10 k-points, spin-polarised): 11 min on 32 vCPUs (Intel Xeon).", "PBEsol+U single point, 3 runs (12 atoms, 2×2×2 k-mesh, spin-polarised): 30 to 59 s each on 4 vCPUs (Intel Xeon), summing to 2.1 min.", "PBEsol+U search for the lowest filling of the orbitals (12 atoms, 2×2×2 k-mesh, spin-polarised, light settings): 4.5 min on 4 vCPUs (Intel Xeon).", "Together these used 12 vCPU-hours."]}}